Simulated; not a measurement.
{"material": "amorphous Si₆₉Al₃₁ oxynitride with 40% N", "nominal_atomic_percent": {"Al": 12.22, "N": 24.24, "O": 36.35, "Si": 27.19}, "how_its_cells_were_made": "The learned potential PET-MAD-S 1.6 cooled 6 melts of about 99 atoms (starting temperature 3500 to 4400 K) at 77 to 97 K/ps, with its pressure corrected to DFT's, to 45% of their starting temperature, and then to 300 K in a few ps. VASP, in r²SCAN+rVV10 without spin, then relaxed each glass's atoms and volume at 0 K. Springs kept the hot anions from pairing. So fast a quench leaves more disorder than a real glass has, and the composition may really crystallise or unmix.", "cell": "Number 1 of 6. One cell's values scatter about the glass's.", "atoms_in_the_cell": {"Al": 12, "N": 24, "O": 36, "Si": 27}, "structure": {"method": "A learned potential's quench, last relaxed in r²SCAN+rVV10 by our DFT code.", "cubic_cell_side_angstrom": 10.43, "positions_angstrom": {"Al": [[9.61, 9.69, 5.81], [8.73, 0.77, 10.01], [7.62, 0.04, 7.21], [10.17, 7.24, 8.42], [8.09, 5.47, 4.22], [4.47, 9.21, 3.69], [1.3, 3.02, 5.28], [1.18, 0.49, 9.69], [10.32, 8.5, 0.81], [0.82, 1.81, 2.66], [2.82, 8.26, 9.95], [6.15, 3.53, 4.81]], "N": [[3.98, 4.33, 1.51], [3.99, 5.97, 5.47], [7.65, 0.66, 1.1], [2.81, 6.43, 2.69], [1.16, 0.28, 7.87], [4.16, 0.8, 7.56], [6.64, 7.22, 8.93], [5.47, 2.67, 3.26], [6.9, 8.51, 0.85], [9.35, 7.69, 9.96], [0.44, 3.11, 6.94], [8.53, 4.27, 2.89], [1.39, 2.72, 1.04], [0.04, 8.29, 6.77], [5.08, 10.27, 2.33], [10.38, 1.89, 9.37], [2.65, 9.33, 6.14], [1.48, 7.15, 4.8], [6.74, 3.67, 0.67], [3.95, 6.89, 0.02], [7.87, 9.21, 5.86], [5.62, 8.12, 4.54], [5.06, 3.48, 6.32], [0.08, 2.65, 4.05]], "O": [[0.1, 7.86, 2.48], [5.49, 0.01, 9.98], [9.42, 6.13, 5.09], [8.06, 1.63, 3.69], [7.9, 9.59, 3.25], [7.94, 3.68, 5.19], [2.01, 4.49, 4.66], [1.58, 8.07, 8.68], [6.61, 6.33, 6.4], [7.92, 9.78, 8.91], [10.3, 10.09, 0.05], [8.87, 6.34, 7.7], [6.23, 5.29, 4.27], [7.85, 2.04, 9.14], [1.76, 8.26, 0.9], [4.23, 8.59, 8.64], [5.38, 2.74, 8.89], [2.87, 10.19, 9.91], [2.4, 1.72, 5.6], [1.01, 4.45, 9.33], [4.61, 5.84, 8.04], [7.85, 6.05, 1.08], [7.18, 4.56, 8.49], [9.29, 0.75, 6.86], [6.56, 1.32, 6.79], [4.38, 2.06, 1.0], [10.06, 0.6, 2.31], [7.7, 7.2, 3.41], [0.8, 5.91, 7.2], [2.83, 1.82, 2.83], [2.77, 4.23, 7.41], [9.39, 3.99, 0.36], [5.47, 6.52, 2.11], [4.26, 0.38, 4.62], [2.62, 8.96, 3.38], [0.43, 9.8, 4.62]], "Si": [[1.71, 7.71, 2.46], [4.13, 4.84, 6.82], [8.89, 3.0, 3.98], [7.76, 8.26, 9.75], [5.56, 6.53, 5.16], [1.71, 8.86, 4.8], [1.43, 9.13, 7.4], [6.85, 3.25, 9.4], [1.2, 4.38, 7.72], [0.3, 3.31, 10.26], [6.23, 10.13, 1.03], [6.96, 7.13, 1.86], [4.48, 1.28, 3.12], [7.33, 6.04, 7.86], [8.46, 0.53, 2.58], [7.3, 8.63, 4.41], [0.18, 6.76, 5.88], [4.27, 10.26, 8.97], [5.31, 2.14, 7.37], [5.4, 3.27, 1.63], [4.03, 6.03, 1.5], [4.95, 7.05, 9.07], [3.29, 0.51, 6.08], [2.64, 5.91, 4.39], [8.16, 4.47, 1.3], [0.07, 1.62, 7.65], [3.01, 2.9, 1.46]]}}, "density": {"method": "The volume that VASP's r²SCAN+rVV10 gave after the learned potential's quench.", "known_error": "It was 4% from the measured density (root mean square) in 45 oxide glasses and dense films.", "g_per_cm3": 2.92}, "thermal_conductivity": {"method": "Calculated by the harmonic theory of Allen and Feldman, in r²SCAN+rVV10 without spin, by our plane-wave PAW DFT code. That relaxed the cell's atoms again at its volume, to 0.003 eV/Å, and found its force constants by perturbation theory, at 500 eV and Γ. They were interpolated to 4×4×4 wavevectors, with the long-ranged forces of the Born charges. A mode's diffusivity sums its couplings to the others by the heat flux, and we gave that sum's delta function a Gaussian's standard deviation of 1.7 meV, which is four spacings of the lower half of the modes. The modes have Bose–Einstein statistics, and the structure is frozen at every temperature. Anharmonicity, the long free paths of sound waves, any electrons' heat and a film's interfaces are left out.", "known_error": "It usually reads low, and it failed its check on films. For about 55 bulk oxide glasses at room temperature, it gave a median 0.8 of the measured value, and 0.65 to 1.1 for eight in ten. About a quarter of those were measured as diffusivities, which we multiplied by our own heat capacities. For 19 oxide and nitride films the median was 0.8 too, but that range was 0.5 to 1.6, and it predicted the changes between one laboratory's films no better than assuming none. In–Zn and In–Ga–Zn oxides read 0.45 to 0.75, and no oxide of Hf or Zr could be checked. Other temperatures are nearly unchecked, and the cold values can be much lower still, as Si₃N₄'s was at 100 K.", "cautions": ["Some of these results are doubtful; see the notes after them."], "at_300_k_w_per_m_k": 1.31, "along_x_y_and_z_at_300_k_w_per_m_k": [1.35, 1.28, 1.29], "by_temperature_w_per_m_k": {"100 K": 0.52, "150 K": 0.81, "200 K": 1.03, "250 K": 1.19, "300 K": 1.31, "400 K": 1.47, "500 K": 1.57, "600 K": 1.63}, "notes_on_the_results": {"cautions": ["In this cell, halving or doubling the Gaussian changes the value at 100 K by 11%."]}}, "dielectric_response": {"method": "Perturbation theory in r²SCAN+rVV10 by our DFT code, on a shifted 2×2×2 mesh, with the ions' part from the harmonic modes at Γ. One soft mode can dominate that part in a cell.", "known_error": "These weren't themselves checked against measurements. In 356 oxide cells both constants were a median 2% above those of a method in VASP, whose static constant erred by about 25% against measured oxides. That one was 1.6 to 1.8 times too high for five of nine films with much La or Zr, and only 0.4 to 0.6 of the four highest measured constants, those of Nb₂O₅, SrTa₂O₆, LaLuO₃ and a bismuth borate.", "electronic_dielectric_constant": 3.14, "static_dielectric_constant": 7.23, "mean_born_charges_e": {"Al": 2.77, "N": -2.21, "O": -1.91, "Si": 3.27}}, "run_times": ["r²SCAN+rVV10 relaxation, perturbation theory with a field and Allen–Feldman sums in our DFT code (99 atoms): 221 s on 16 vCPUs (AMD EPYC)."]}